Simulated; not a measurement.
{"series": "On CuCl₂(001), one Cu atom takes one I after another", "what_changes": "their number", "about": "These values are gathered from the members' own records, and the series may have further members that aren't given here. A pair of members is compared in the methods that have both. The methods disagree on it if two put it in opposite orders, each by more than any stated margin, and it's otherwise too close to tell if one is within that margin. Signs are counted likewise. A percentage is null where the mean size is within the margin. Agreement between methods doesn't show that they're right.", "quantities": [{"quantity": "the energy to take up the last ligand from its acid, in eV", "methods_and_checks": ["A model of a step in thermal atomic layer etching. Materials and reagents are varied systematically, so this pair needn't be a known or workable etch. Each value is the energy of its equation's right side less the left, so a large positive one is a very unfavourable step. What isn't in square brackets is a gas. Each gas is the one written molecule, though some would condense or form dimers, as those of Al and Ga do strongly. Plane-wave PAW DFT, with no zero-point terms. Learned potentials proposed the structures, r²SCAN+rVV10 converged them, and any other method is a single point on those. RPBE has no dispersion term, so can put a state that dispersion binds, as it does a large adsorbed molecule, far too high. This sort missed our check against the temperatures at which chlorosilanes and TiCl₄ begin to etch fluoride powders, which tests only an order. Over 17 cases, the energy of an atom's whole removal from one flat face in r²SCAN+rVV10 put 28 of 38 like pairs (74%) in the measured order, where the mark was 75% and chance gives 50%. Those cases rest on seven slabs, and no other ligand or sort of surface was tested. With two or more ligands on the atom, one search alone can miss a far lower form. "], "members": [{"member": "1", "note": "[surface] + HI → [Cu with 1 I] + HCl. HSE06-D3(BJ), RPBE and rev-vdW-DF2 are less sure here.", "r²SCAN+rVV10": -0.19, "HSE06-D3(BJ)": -0.3, "rev-vdW-DF2": -0.31, "RPBE": -0.08}, {"member": "2", "note": "[Cu with 1 I] + HI → [Cu with 2 I] + HCl. With 2 I, 1 I lies under the surface, and no way there was calculated. So that state's energy isn't that of binding on top. HSE06-D3(BJ), RPBE and rev-vdW-DF2 are less sure here.", "r²SCAN+rVV10": -0.12, "HSE06-D3(BJ)": -0.29, "rev-vdW-DF2": -1.43, "RPBE": -1.04}], "agreement": {"margin": 0.03, "all methods but RPBE": {"on_each_member's_sign": {"agree": 2, "disagree": 0}, "on_each_pair's_order": {"agree": 0, "disagree": 1}}, "all methods": {"on_each_member's_sign": {"agree": 2, "disagree": 0}, "on_each_pair's_order": {"agree": 0, "disagree": 1}}, "HSE06-D3(BJ) against r²SCAN+rVV10": {"on_each_member's_sign": {"agree": 2, "disagree": 0}, "on_each_pair's_order": {"agree": 0, "disagree": 0, "too_close_to_tell": 1}, "mean_difference": -0.14, "mean_absolute_difference_as_percent_of_the_mean_size": 90.3, "mean_absolute_difference_in_changes_between_members_as_percent_of_their_mean_size": 85.7}, "rev-vdW-DF2 against r²SCAN+rVV10": {"on_each_member's_sign": {"agree": 2, "disagree": 0}, "on_each_pair's_order": {"agree": 0, "disagree": 1}, "mean_difference": -0.715, "mean_absolute_difference_as_percent_of_the_mean_size": 461.3, "mean_absolute_difference_in_changes_between_members_as_percent_of_their_mean_size": 1700.0}, "RPBE against r²SCAN+rVV10": {"on_each_member's_sign": {"agree": 2, "disagree": 0}, "on_each_pair's_order": {"agree": 0, "disagree": 1}, "mean_difference": -0.405, "mean_absolute_difference_as_percent_of_the_mean_size": 332.3, "mean_absolute_difference_in_changes_between_members_as_percent_of_their_mean_size": 1471.4}}}, {"quantity": "the energy for the atom to leave with its ligands, in eV", "methods_and_checks": ["A model of a step in thermal atomic layer etching. Materials and reagents are varied systematically, so this pair needn't be a known or workable etch. Each value is the energy of its equation's right side less the left, so a large positive one is a very unfavourable step. What isn't in square brackets is a gas. Each gas is the one written molecule, though some would condense or form dimers, as those of Al and Ga do strongly. Plane-wave PAW DFT, with no zero-point terms. Learned potentials proposed the structures, r²SCAN+rVV10 converged them, and any other method is a single point on those. RPBE has no dispersion term, so can put a state that dispersion binds, as it does a large adsorbed molecule, far too high. This sort missed our check against the temperatures at which chlorosilanes and TiCl₄ begin to etch fluoride powders, which tests only an order. Over 17 cases, the energy of an atom's whole removal from one flat face in r²SCAN+rVV10 put 28 of 38 like pairs (74%) in the measured order, where the mark was 75% and chance gives 50%. Those cases rest on seven slabs, and no other ligand or sort of surface was tested. With two or more ligands on the atom, one search alone can miss a far lower form. "], "members": [{"member": "1", "note": "[Cu with 1 I] → [vacancy] + CuClI. HSE06-D3(BJ), RPBE and rev-vdW-DF2 are less sure here.", "r²SCAN+rVV10": 3.33, "HSE06-D3(BJ)": 3.6, "rev-vdW-DF2": 2.66, "RPBE": 0.89}, {"member": "2", "note": "[Cu with 2 I] → [vacancy] + CuI₂. With 2 I, 1 I lies under the surface, and no way there was calculated. So that state's energy isn't that of binding on top. HSE06-D3(BJ), RPBE and rev-vdW-DF2 are less sure here.", "r²SCAN+rVV10": 3.05, "HSE06-D3(BJ)": 3.45, "rev-vdW-DF2": 3.68, "RPBE": 1.52}], "agreement": {"margin": 0.03, "all methods but RPBE": {"on_each_member's_sign": {"agree": 2, "disagree": 0}, "on_each_pair's_order": {"agree": 0, "disagree": 1}}, "all methods": {"on_each_member's_sign": {"agree": 2, "disagree": 0}, "on_each_pair's_order": {"agree": 0, "disagree": 1}}, "HSE06-D3(BJ) against r²SCAN+rVV10": {"on_each_member's_sign": {"agree": 2, "disagree": 0}, "on_each_pair's_order": {"agree": 1, "disagree": 0}, "mean_difference": 0.335, "mean_absolute_difference_as_percent_of_the_mean_size": 10.5, "mean_absolute_difference_in_changes_between_members_as_percent_of_their_mean_size": 46.4}, "rev-vdW-DF2 against r²SCAN+rVV10": {"on_each_member's_sign": {"agree": 2, "disagree": 0}, "on_each_pair's_order": {"agree": 0, "disagree": 1}, "mean_difference": -0.02, "mean_absolute_difference_as_percent_of_the_mean_size": 20.4, "mean_absolute_difference_in_changes_between_members_as_percent_of_their_mean_size": 464.3}, "RPBE against r²SCAN+rVV10": {"on_each_member's_sign": {"agree": 2, "disagree": 0}, "on_each_pair's_order": {"agree": 0, "disagree": 1}, "mean_difference": -1.98, "mean_absolute_difference_as_percent_of_the_mean_size": 62.2, "mean_absolute_difference_in_changes_between_members_as_percent_of_their_mean_size": 325.0}}}, {"quantity": "the energy of the whole removal from this site, in eV", "methods_and_checks": ["A model of a step in thermal atomic layer etching. Materials and reagents are varied systematically, so this pair needn't be a known or workable etch. Each value is the energy of its equation's right side less the left, so a large positive one is a very unfavourable step. What isn't in square brackets is a gas. Each gas is the one written molecule, though some would condense or form dimers, as those of Al and Ga do strongly. Plane-wave PAW DFT, with no zero-point terms. Learned potentials proposed the structures, r²SCAN+rVV10 converged them, and any other method is a single point on those. RPBE has no dispersion term, so can put a state that dispersion binds, as it does a large adsorbed molecule, far too high. This sort missed our check against the temperatures at which chlorosilanes and TiCl₄ begin to etch fluoride powders, which tests only an order. Over 17 cases, the energy of an atom's whole removal from one flat face in r²SCAN+rVV10 put 28 of 38 like pairs (74%) in the measured order, where the mark was 75% and chance gives 50%. Those cases rest on seven slabs, and no other ligand or sort of surface was tested. With two or more ligands on the atom, one search alone can miss a far lower form. "], "members": [{"member": "1", "note": "[surface] + HI → [vacancy] + CuClI + HCl. HSE06-D3(BJ), RPBE and rev-vdW-DF2 are less sure here.", "r²SCAN+rVV10": 3.15, "HSE06-D3(BJ)": 3.29, "rev-vdW-DF2": 2.35, "RPBE": 0.81}, {"member": "2", "note": "[surface] + 2 HI → [vacancy] + CuI₂ + 2 HCl. HSE06-D3(BJ), RPBE and rev-vdW-DF2 are less sure here.", "r²SCAN+rVV10": 2.74, "HSE06-D3(BJ)": 2.86, "rev-vdW-DF2": 1.94, "RPBE": 0.39}], "agreement": {"margin": 0.03, "all methods but RPBE": {"on_each_member's_sign": {"agree": 2, "disagree": 0}, "on_each_pair's_order": {"agree": 1, "disagree": 0}}, "all methods": {"on_each_member's_sign": {"agree": 2, "disagree": 0}, "on_each_pair's_order": {"agree": 1, "disagree": 0}}, "HSE06-D3(BJ) against r²SCAN+rVV10": {"on_each_member's_sign": {"agree": 2, "disagree": 0}, "on_each_pair's_order": {"agree": 1, "disagree": 0}, "mean_difference": 0.13, "mean_absolute_difference_as_percent_of_the_mean_size": 4.4, "mean_absolute_difference_in_changes_between_members_as_percent_of_their_mean_size": 4.9}, "rev-vdW-DF2 against r²SCAN+rVV10": {"on_each_member's_sign": {"agree": 2, "disagree": 0}, "on_each_pair's_order": {"agree": 1, "disagree": 0}, "mean_difference": -0.8, "mean_absolute_difference_as_percent_of_the_mean_size": 27.2, "mean_absolute_difference_in_changes_between_members_as_percent_of_their_mean_size": 0.0}, "RPBE against r²SCAN+rVV10": {"on_each_member's_sign": {"agree": 2, "disagree": 0}, "on_each_pair's_order": {"agree": 1, "disagree": 0}, "mean_difference": -2.34, "mean_absolute_difference_as_percent_of_the_mean_size": 79.6, "mean_absolute_difference_in_changes_between_members_as_percent_of_their_mean_size": 2.4}}}, {"quantity": "the energy of the whole removal from the bulk crystal, in eV", "methods_and_checks": ["A model of a step in thermal atomic layer etching. Materials and reagents are varied systematically, so this pair needn't be a known or workable etch. Each value is the energy of its equation's right side less the left, so a large positive one is a very unfavourable step. What isn't in square brackets is a gas. Each gas is the one written molecule, though some would condense or form dimers, as those of Al and Ga do strongly. Plane-wave PAW DFT, with no zero-point terms. Learned potentials proposed the structures, r²SCAN+rVV10 converged them, and any other method is a single point on those. RPBE has no dispersion term, so can put a state that dispersion binds, as it does a large adsorbed molecule, far too high. This sort missed our check against the temperatures at which chlorosilanes and TiCl₄ begin to etch fluoride powders, which tests only an order. Over 17 cases, the energy of an atom's whole removal from one flat face in r²SCAN+rVV10 put 28 of 38 like pairs (74%) in the measured order, where the mark was 75% and chance gives 50%. Those cases rest on seven slabs, and no other ligand or sort of surface was tested. With two or more ligands on the atom, one search alone can miss a far lower form. "], "members": [{"member": "1", "note": "[Cu's share of the crystal] + HI → CuClI + HCl. rev-vdW-DF2 is less sure here.", "r²SCAN+rVV10": 1.59, "HSE06-D3(BJ)": 1.7, "rev-vdW-DF2": 1.12, "RPBE": 0.08}, {"member": "2", "note": "[Cu's share of the crystal] + 2 HI → CuI₂ + 2 HCl. rev-vdW-DF2 is less sure here.", "r²SCAN+rVV10": 1.19, "HSE06-D3(BJ)": 1.26, "rev-vdW-DF2": 0.71, "RPBE": -0.33}], "agreement": {"margin": 0.03, "all methods but RPBE": {"on_each_member's_sign": {"agree": 2, "disagree": 0}, "on_each_pair's_order": {"agree": 1, "disagree": 0}}, "all methods": {"on_each_member's_sign": {"agree": 1, "disagree": 1}, "on_each_pair's_order": {"agree": 1, "disagree": 0}}, "HSE06-D3(BJ) against r²SCAN+rVV10": {"on_each_member's_sign": {"agree": 2, "disagree": 0}, "on_each_pair's_order": {"agree": 1, "disagree": 0}, "mean_difference": 0.09, "mean_absolute_difference_as_percent_of_the_mean_size": 6.5, "mean_absolute_difference_in_changes_between_members_as_percent_of_their_mean_size": 10.0}, "rev-vdW-DF2 against r²SCAN+rVV10": {"on_each_member's_sign": {"agree": 2, "disagree": 0}, "on_each_pair's_order": {"agree": 1, "disagree": 0}, "mean_difference": -0.475, "mean_absolute_difference_as_percent_of_the_mean_size": 34.2, "mean_absolute_difference_in_changes_between_members_as_percent_of_their_mean_size": 2.5}, "RPBE against r²SCAN+rVV10": {"on_each_member's_sign": {"agree": 1, "disagree": 1}, "on_each_pair's_order": {"agree": 1, "disagree": 0}, "mean_difference": -1.52, "mean_absolute_difference_as_percent_of_the_mean_size": 109.0, "mean_absolute_difference_in_changes_between_members_as_percent_of_their_mean_size": 2.5}}}]}